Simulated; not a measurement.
{"formula": "NaCl", "space_group": "Fm-3m", "property": "relaxed structure and ground state", "method": {"name": "r²SCAN+D4", "program": "dft", "in_general": "The crystal is relaxed with density functional theory in a plane-wave PAW code, using r²SCAN+D4, with spin. That is r²SCAN, a meta-GGA functional, with the D4 correction for dispersion forces. DFT starts from a learned potential's guess (PET-MAD or PET-OMat) where that lies near the starting structure, and from the starting structure too where the guess goes far. A few collinear magnetic orders are tried wherever a moment survives, and the relaxation keeps the starting symmetry unless such an order lowers it. All this is at 0 K, for perfectly ordered crystals, without zero-point energy, spin–orbit coupling or a Hubbard U. D4 adds an attraction between pairs of atoms, whose strength goes by their elements, their numbers of neighbours and their estimated charges, and a term for triples. For many elements the pairs' strength can change abruptly with the number of neighbours, which put steps of up to 40 meV per atom in the energies of their measured crystals as we scaled the cells. Such steps turned up with Be, Na, Mg, K, Ca, Cr, Mn, Fe, Co, Ni, Rb, Sr, Tc, Ru, Pd, In, Sn, Cs, Ba, Eu, Re, Os, Tl and Pb, though seldom with some of them. Smaller ones, of up to about 7 meV per atom, also turned up with some of the other elements, most often Mo and W."}, "notes": ["The dispersion term of r²SCAN+D4 can change abruptly with an atom's number of neighbours. As we scaled measured crystals' cells, this put steps of up to 18 meV per atom in the energies of some with Na. We didn't check this crystal or its elements' references for such a step. One could make its cell and energy wrong."], "structure": {"cell": {"a": 5.589}, "sites": [["Na", "4a", 0, 0, 0], ["Cl", "4b", 0.5, 0.5, 0.5]], "relaxed_in": "r²SCAN+D4", "starting_structure": "a measured one from the Crystallography Open Database", "before_relaxation": {"space_group": "Fm-3m", "cell": {"a": 5.639}, "sites": [["Na", "4a", 0, 0, 0], ["Cl", "4b", 0.5, 0.5, 0.5]]}}, "values": {"volume_Å3_per_atom": 21.83, "density_g_per_cm3": 2.22, "formation_energy_eV_per_atom": -2.134, "band_gap_eV": 6.01, "least_direct_gap_eV": 6.01, "magnetic_order": "none"}, "measured": ["Measured at 295 K: a = 5.639 Å (Jürgens et al., Inorganic Chemistry, 2000; COD 4300180). The relaxed volume is 2.6% smaller."], "notes_on_the_results": {"notes": ["Relaxed NaCl: space group Fm-3m, 2 atoms in the primitive cell, 21.83 Å³ per atom, 2.22 g/cm³", "Neighbours: Na has 6 Cl at 2.79 Å [NaCl₆ octahedron]. Cl has 6 Na at 2.79 Å. The shortest Na–Na distance is 3.95 Å.", "Formation energy: −2.134 eV per atom, from bcc Na (space group Im-3m) and Cl₂ molecules.", "Magnetism: no moments survive from a start with parallel spins.", "Band gap (r²SCAN+D4): 6.01 eV, direct, at Γ."]}, "run_times": {"this_calculation": ["r²SCAN+D4 single point, 2 runs (2 atoms): 1 s (1,024 k-points) and 5 s (6×6×6 k-mesh, spin-polarised) on 4 vCPUs (Intel Xeon).", "r²SCAN+D4 relaxation (2 atoms, 6×6×6 k-mesh, 4 steps): 2 s on 4 vCPUs (Intel Xeon).", "r²SCAN+D4 single point with band energies, 2 runs (2 atoms, 6×6×6 k-mesh): 1 s (bands at 2 k-points) and 3 s (bands at 68 k-points) on 4 vCPUs (Intel Xeon).", "Together these used 48 vCPU-seconds."]}}